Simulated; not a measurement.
{"formula": "Ca2IrSn8", "space_group": "P4/mmm", "property": "relaxed structure and formation energy", "method": {"name": "r²SCAN", "program": "dft", "known_error": "On alloys and other crystals with few anions or none in our tests, it missed measured formation enthalpies by 0.05 eV per atom and volumes by 1.5% on average. Its competing phases and elements may have used any of our builds. Put on one zero, their energies agreed within 0.13 meV per atom in nine of ten, but about one magnetic run in fifty ended in another state."}, "notes": ["A learned potential took the relaxation's first steps, and DFT finished it. No distortion of lower symmetry was looked for, except any that an order of spins or orbitals brings, so the crystal may be unstable against one.", "The values with spin–orbit coupling rest on a further run, with no atom moved. All the others leave it out.", "The hull is built from a list of measured and predicted phases of these elements, in the same method. Most of those were relaxed by a learned potential and then loosely by DFT, which in a few left the potential's cell as it was.", "In our tests the cohesive energies of 22 transition metals missed by 0.4 eV per atom on average, and a compound carries its elements' errors in proportion.", "The states at the Fermi level are averaged over about 0.1 eV.", "A label such as Sn1 counts that element's sites, in the structure's order.", "The formation energy is relative to fcc Ca, fcc Ir and grey Sn.", "Our list of phases has no other structure of this formula, so none was compared.", "r²SCAN puts grey tin, the reference for Sn, about 0.1 eV per atom too far below white tin, the metal (against the real difference in Mehl et al., arXiv:2010.07168). So a metal's formation energy can be about 0.1 eV too high for each Sn atom, as our fit to measured intermetallics also finds, with a wide scatter. That changes its energy above the hull only where elemental Sn is a competing phase."], "values": {"formation_energy_eV_per_atom": -0.301, "energy_above_hull_meV_per_atom": 85, "cohesive_energy_eV_per_atom": 3.7, "band_gap_eV": 0.0, "states_at_fermi_level_per_eV_per_atom": 0.25, "unenhanced_sommerfeld_coefficient_mJ_per_K2_per_mol_of_atoms": 0.58, "density_g_per_cm3": 7.33, "volume_Å3_per_atom": 25.18, "magnetic_order": "none", "formation_energy_with_spin_orbit_eV_per_atom": -0.296, "band_gap_with_spin_orbit_eV": 0.0, "states_at_fermi_level_with_spin_orbit_per_eV_per_atom": 0.25, "dimensions_of_bonding": 3, "is_polar": false, "nearest_neighbours_Å": {"Ir–Sn": 2.8, "Sn–Sn": 3.04, "Ca–Sn": 3.31}, "neighbours": {"Ca": "12 Sn (4 at 3.31, 4 at 3.32 and 4 at 3.38 Å)", "Ir": "8 Sn at 2.80 Å [cube]", "Sn1": "8 Sn (4 at 3.32 and 4 at 3.40 Å) and 4 Ca at 3.38 Å", "Sn2": "8 Sn (4 at 3.29 and 4 at 3.40 Å) and 4 Ca at 3.32 Å", "Sn3": "2 Ir at 2.80 Å, 7 Sn (1 at 3.04, 2 at 3.29 and 4 at 3.32 Å) and 2 Ca at 3.31 Å"}, "shortest_distances_of_other_pairs_Å": {"Ca–Ir": 3.86}, "lowest_mixture_of_other_formulas": [{"formula": "Ca3Ir4Sn13", "space_group": "Pm-3n", "share_of_atoms": 0.455, "formation_energy_eV_per_atom": -0.439, "structure_is_from": "the Materials Project"}, {"formula": "CaSn2", "space_group": "R-3m", "share_of_atoms": 0.341, "formation_energy_eV_per_atom": -0.548, "structure_is_by_analogy": true}, {"formula": "Sn", "share_of_atoms": 0.204}], "energy_above_that_mixture_meV_per_atom": 85}, "structure": {"cell": {"a": 4.692, "c": 12.58}, "sites": [["Ca", "2g", 0, 0, 0.3069], ["Ir", "1a", 0, 0, 0], ["Sn", "2e", 0, 0.5, 0.5], ["Sn", "2h", 0.5, 0.5, 0.3044], ["Sn", "4i", 0, 0.5, 0.1209]], "relaxed_in": "r²SCAN", "before_relaxation": {"source": "a calculated one from the Alexandria database", "space_group": "P4/mmm", "cell": {"a": 4.733, "c": 12.59}, "sites": [["Ca", "2g", 0, 0, 0.3068], ["Ir", "1a", 0, 0, 0], ["Sn", "2e", 0, 0.5, 0.5], ["Sn", "2h", 0.5, 0.5, 0.3071], ["Sn", "4i", 0, 0.5, 0.1214]]}}, "notes_on_the_results": {"notes": ["No moments survive from a start with parallel spins."]}, "run_times": {"relaxation_and_ground_state": ["The learned potential PET-MAD, first guess at the structure, which DFT may not use (11 atoms): 13 s on 4 vCPUs (AMD EPYC).", "r²SCAN single point, 4 runs (11 atoms): from 14 s (128 k-points, light settings) to 39 s (324 k-points) on 4 vCPUs (Intel Xeon), summing to 1.8 min.", "r²SCAN relaxation (11 atoms, 128 k-points, 5 steps): 10 s on 16 vCPUs (AMD EPYC).", "r²SCAN single point with band energies (11 atoms, 196 k-points, bands at 103 k-points): 16 s on 16 vCPUs (Intel Xeon).", "r²SCAN single point with density of states (11 atoms, 72 k-points, 576-point k-mesh for the density of states): 24 s on 4 vCPUs (Intel Xeon).", "r²SCAN+SOC single point with density of states (11 atoms, 72 k-points, 576-point k-mesh for the density of states): 17 s on 16 vCPUs (AMD EPYC).", "Together these used 21 vCPU-minutes."]}}